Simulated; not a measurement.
{"what": "The passage of one Mg atom through monolayer h-BN with a single B vacancy.", "series": ["Metals through monolayer h-BN with a single B vacancy (the metal changes)", "Mg through openings in monolayer h-BN (the opening changes)"], "method": "Plane-wave PAW DFT in our DFT code, with a smooth cutoff about 510 eV, Gaussian smearing of 0.01 eV, a dipole correction and a search for lower electronic states at each minimum and top. Structures, and every value that names no other method, are from r²SCAN+rVV10 on Γ alone, at its own lattice constant. The values of HSE06+rVV10, rev-vdW-DF2, RPBE are single points at those structures, and not their own minima or saddles. HSE06's rVV10 has our DFT code's own fitted damping. RPBE has no dispersion. The periodic cell is neutral, with one guest, and the sheet free-standing, with no substrate, metal film or field. Energies are static, with no zero-point or thermal terms, and with collinear spin and no spin–orbit coupling.", "search": "The learned potential PET-MAD-S 1.6 proposed the structures: it dropped the atom on up to ten spots of each face (or of one, where they're alike) and put it at 16 random places in the sheet, all within 2.3 Å of the defect's middle, and relaxed 6 ways through, of which 1 had its minima relaxed in DFT. The minima and tops given here were then relaxed in r²SCAN+rVV10, with every atom free and the cell fixed, the tops by a climbing elastic band. The atom was also dropped into the widest channel in r²SCAN+rVV10 itself. The path is the lowest over all those hops, which may be joined through copies by symmetry. Hops that looked far lower than the highest weren't climbed. No path was tried on which the atom stays behind in place of one of the sheet's, so a lower route may exist.", "lab_check": "The barriers are unchecked, as we found no measured one for a metal's passage through a known opening. Against related measurements, mostly on supported sheets or bulk crystals, r²SCAN+rVV10 missed two of our marks. Taking a top under the free atom's energy plus 0.3 eV as passable, it gave 4 of 5 reported outcomes (3 of them inferred with DFT's help), but not the only one that was blocked, Au at bilayer silica. For K on graphene it gave a binding 46% (0.46 eV) stronger, and a height just over 7% lower, than those on graphite, against marks of 25% and 7%. It met our marks on 6 bond lengths in graphene's holes (1.2% off on average; 4 are EXAFS fits of N-doped carbon powders) and on adatoms' sites and magnetism (5 of 6 right, but not Co's site).", "known_errors": "The search can miss a lower path or minimum. A second one, with other random starts and twice the effort, moved 5 of 58 random cases' barriers by over 0.1 eV: one down by 0.4 eV (53%), and four up by 8 to 14%. Another learned potential led DFT to a barrier over 0.1 eV lower in 2 of 27 (by 4 to 5%), and to such a deeper minimum in 1 of 28 (by 7% of its binding). Cells about twice as large moved 10 barriers by 0.05 eV on average (1.5% of their mean, but 45% of the smallest), and their binding energies by up to 7%, though the cases that depend most on the k-mesh weren't among them. In 4 cases VASP, on the same structures, differed by up to 0.02 eV in the barrier (at most 8%) and up to 0.13 eV in the binding energy (29% of that one).", "definitions": "A minimum counts if the guest has pulled none of the sheet's atoms from its place and lies within 3.1 Å of the defect's axis, or else only where no other was found. A landing is the lowest such one that an atom dropped from that side relaxed into, which can lie within the sheet, or at which the proposed paths stopped at over 0.5 Å from the middle on that side, if the way from there has the same top. A barrier is the path's top over that landing, so it leaves out the energy to get away again afterwards. The binding energy is the free atom's and the empty sheet's, less that of the deepest minimum that counts, which needn't lie on the path. A height is over the sheet's middle plane, as that lies about the atom. The solid metal is hcp Mg.", "empty_sheet": {"cell": "N36B35", "unstrained_lattice_constant_A": 2.499, "faces_are_alike": true, "widest_straight_channel_radius_to_the_nuclei_A": 1.56, "buckling_A": 0.51, "cell_moment_muB": {"r²SCAN+rVV10": 1.0, "HSE06+rVV10": 1.0, "rev-vdW-DF2": 1.0, "RPBE": 1.0}, "highest_filled_and_lowest_empty_level_from_the_upper_vacuum_eV": {"r²SCAN+rVV10": [-6.07, -4.8], "HSE06+rVV10": [-6.62, -4.47]}, "about": "This is the lowest form that was found from starts near the plain cut. One whose atoms have hopped to other sites could be lower.", "largest_move_as_the_opening_relaxed_A": 0.3}, "free_atom_moment_muB": {"r²SCAN+rVV10": 0.0, "HSE06+rVV10": 0.0, "rev-vdW-DF2": 0.0, "RPBE": 0.0}, "outcome": "In r²SCAN+rVV10 the opening holds the atom 6.0 eV more tightly than the perfect sheet does, so getting away costs more than passing.", "energies": {"barrier_from_above_eV": {"r²SCAN+rVV10": 1.27, "HSE06+rVV10": 1.35, "rev-vdW-DF2": 1.27, "RPBE": 1.28}, "binding_energy_eV": {"r²SCAN+rVV10": 6.13, "HSE06+rVV10": 6.0, "rev-vdW-DF2": 5.96, "RPBE": 5.56}, "top_over_the_free_atom_eV": {"r²SCAN+rVV10": -4.87, "HSE06+rVV10": -4.65, "rev-vdW-DF2": -4.69, "RPBE": -4.28}, "deepest_minimum_over_the_solid_metal_eV": {"r²SCAN+rVV10": -4.32}, "top_over_the_solid_metal_eV": {"r²SCAN+rVV10": -3.05}, "deepest_minimum_over_an_adatom_on_the_perfect_sheet_eV": {"r²SCAN+rVV10": -5.99, "HSE06+rVV10": -5.84, "rev-vdW-DF2": -5.81, "RPBE": -5.61}, "top_over_an_adatom_on_the_perfect_sheet_eV": {"r²SCAN+rVV10": -4.73, "HSE06+rVV10": -4.49, "rev-vdW-DF2": -4.54, "RPBE": -4.34}}, "agreement": {"barrier_from_above": "The 4 functionals span 0.08 eV (6% of r²SCAN+rVV10's value), and agree on the sign.", "binding_energy": "The 4 functionals span 0.57 eV (9% of r²SCAN+rVV10's value), and agree on the sign.", "top_over_the_free_atom": "The 4 functionals span 0.59 eV (12% of r²SCAN+rVV10's value), and agree on the sign."}, "rates": {"about": "log₁₀ of the passages a second of an atom at the upper landing, by Arrhenius's law with an assumed, and not calculated, attempt frequency of 10¹³ per second. It leaves out getting away on the far side, and the atom's leaving by easier ways.", "at_100_C": {"r²SCAN+rVV10": -4.2, "HSE06+rVV10": -5.2, "rev-vdW-DF2": -4.2, "RPBE": -4.3, "spread_in_decades": 1.1}, "at_400_C": {"r²SCAN+rVV10": 3.5, "HSE06+rVV10": 2.9, "rev-vdW-DF2": 3.5, "RPBE": 3.4, "spread_in_decades": 0.6}}, "landing_from_above": {"height_A": 1.29, "nearest_neighbours_A": {"N": [1.9, 1.94, 1.94]}, "guest_hirshfeld_moment_muB": 0.02, "guest_bader_charge_e": 1.7, "largest_move_of_a_sheet_atom_A": 1.25, "cell_moment_muB": {"r²SCAN+rVV10": 1.0, "HSE06+rVV10": 1.0, "rev-vdW-DF2": 1.0, "RPBE": 1.0}, "highest_filled_and_lowest_empty_level_from_the_upper_vacuum_eV": {"r²SCAN+rVV10": [-5.05, -4.81], "HSE06+rVV10": [-5.61, -4.72]}}, "top_of_the_path": {"height_A": 0.0, "nearest_neighbours_A": {"N": [1.84, 1.87, 1.87]}, "guest_hirshfeld_moment_muB": 0.04, "guest_bader_charge_e": 1.68, "largest_move_of_a_sheet_atom_A": 1.08, "cell_moment_muB": {"r²SCAN+rVV10": 1.0, "HSE06+rVV10": 1.0, "rev-vdW-DF2": 1.0, "RPBE": 1.0}, "highest_filled_and_lowest_empty_level_from_the_upper_vacuum_eV": {"r²SCAN+rVV10": [-6.02, -5.92], "HSE06+rVV10": [-6.59, -6.02]}, "energy_of_bending_the_sheet_alone_eV": 0.91}, "path": {"about": "From above to below, in r²SCAN+rVV10. Energies count from the landing from above, and the images' include the smearing's entropy.", "steps": [{"minimum_eV": 0.0, "height_A": 1.29, "nearest_neighbours_A": {"N": [1.9, 1.94, 1.94]}}, {"hop": "climbed", "top_eV": 1.27, "images_height_A": [1.29, 1.17, 0.0, -1.09, -1.25, -1.29], "images_eV": [0.0, 0.22, 1.27, 0.36, 0.06, 0.0], "images_cell_moment_muB": [1.0, 1.0, 1.0, 1.0, 1.0, 1.0]}, {"minimum_eV": 0.0, "height_A": -1.29, "nearest_neighbours_A": {"N": [1.9, 1.94, 1.94]}}], "crosses_this_far_from_the_axis_A": 0.0}, "structures": {"about": "Cartesian positions in Å, from r²SCAN+rVV10, of the guest and of 24 of the sheet's atoms about its way.", "cell": [[14.996, 0.0, 0.0], [-7.498, 12.987, 0.0], [0.0, 0.0, 14.0]], "empty": ["N 1.34 -0.78 0.00", "B -1.26 2.16 0.10", "N 0.02 1.59 0.26", "N -1.25 3.62 0.09", "B 1.22 -2.18 0.00", "N 2.50 -2.89 0.01", "B 2.50 0.03 0.00", "N 3.75 -0.72 -0.01", "B 1.28 2.18 0.10", "N 2.52 1.46 0.01", "B 0.00 4.34 0.08", "N 1.26 3.63 0.08", "B 3.74 -2.16 0.00", "B 3.76 2.18 0.00", "N -3.76 -0.73 -0.09", "B -3.75 -2.17 -0.08", "N -2.51 -2.91 -0.08", "B -2.50 0.01 -0.10", "N -1.37 -0.81 -0.26", "B -3.75 2.16 0.00", "N -2.50 1.44 0.00", "B 0.00 -4.35 0.00", "B -1.25 -2.20 -0.10", "N -0.01 -2.91 -0.02"], "landing_from_above": ["Mg 0.01 0.00 1.73", "N 1.44 -0.78 0.69", "B -1.25 2.18 0.37", "N 0.04 1.64 0.69", "N -1.25 3.61 0.08", "B 1.26 -2.18 0.37", "N 2.50 -2.89 0.09", "B 2.55 0.00 0.28", "N 3.78 -0.72 0.01", "B 1.27 2.21 0.28", "N 2.52 1.45 0.18", "B 0.00 4.33 -0.02", "N 1.27 3.63 0.01", "B 3.75 -2.17 -0.02", "B 3.76 2.17 -0.02", "N -3.78 -0.73 0.06", "B -3.76 -2.17 -0.03", "N -2.52 -2.91 0.06", "B -2.56 -0.07 0.50", "N -1.50 -0.87 0.98", "B -3.74 2.15 0.14", "N -2.50 1.42 0.39", "B -0.01 -4.31 0.14", "B -1.34 -2.18 0.50", "N -0.02 -2.88 0.39"], "top_of_the_path": ["Mg 0.03 -0.02 0.15", "N 1.40 -0.81 -0.79", "B -1.24 2.24 0.58", "N 0.06 1.73 0.81", "N -1.26 3.66 0.29", "B 1.30 -2.17 -0.42", "N 2.53 -2.92 -0.28", "B 2.53 -0.04 -0.42", "N 3.79 -0.73 -0.28", "B 1.28 2.21 0.24", "N 2.47 1.42 -0.11", "B 0.00 4.35 0.13", "N 1.26 3.65 0.05", "B 3.77 -2.18 -0.26", "B 3.73 2.15 -0.12", "N -3.80 -0.73 0.29", "B -3.77 -2.18 0.13", "N -2.53 -2.92 0.05", "B -2.56 -0.04 0.58", "N -1.46 -0.92 0.81", "B -3.74 2.16 0.33", "N -2.49 1.44 0.54", "B 0.00 -4.31 -0.12", "B -1.28 -2.21 0.24", "N 0.00 -2.85 -0.11"]}, "run_times": ["relaxation with r²SCAN+rVV10 in our DFT code (2 atoms): 4 s on 8 vCPUs (AMD EPYC).", "starting structures, relaxed by the learned potential PET-MAD-S 1.6 (71 atoms): 75 s on 4 vCPUs (AMD EPYC).", "r²SCAN+rVV10 relaxations in our DFT code, with searches for lower electronic states, 17 runs (71 to 72 atoms): 71 to 225 s each on 16 vCPUs (AMD EPYC).", "a search for resting places and paths, by the learned potential PET-MAD-S 1.6 (72 atoms): 410 s on 8 vCPUs (AMD EPYC).", "r²SCAN+rVV10 climbing elastic band in our DFT code, with a search for lower electronic states at its top (72 atoms): 616 s on 16 vCPUs (AMD EPYC).", "single points in our DFT code, with searches for lower electronic states, by r²SCAN+rVV10, rev-vdW-DF2, RPBE, 4 runs (1 to 72 atoms): 58 to 191 s each on 16 vCPUs (AMD EPYC).", "HSE06+rVV10 single point in our DFT code, started from r²SCAN+rVV10's, with searches for lower electronic states, 4 runs (1 to 72 atoms): 15 to 27 s each on one H200.", "single points in our DFT code, with searches for lower electronic states, by r²SCAN+rVV10 (71 atoms): 66 s on 16 vCPUs (AMD EPYC).", "r²SCAN+rVV10 relaxation of the solid metal in our DFT code (2 atoms): 10 s on 8 vCPUs (AMD EPYC)."]}